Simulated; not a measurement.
{"what": "The least recoil energy that knocks H₂O off a surface, as in sputtering and in the ion step of plasma atomic layer etching", "surface": "a rearranged form of amorphous SiO₂ with OH, then modified (added HCl: 2 in the cell, or 1.4 per nm²)", "kick": "It's given to the group H₂O, led by its O, along the outward normal. All its atoms get the same velocity, whereas a real collision usually hits one. Of a recoil of the O alone, only 89% would be the motion of the group as a whole, so its threshold could be quite different.", "series": "Other records change the material, its ending, the modifier, its coverage, the kicked atoms or the angle.", "method": "Born–Oppenheimer molecular dynamics in plane-wave PAW DFT, with r²SCAN in VASP, a cutoff of 400 eV and no dipole correction. So these trajectories have PREC = Accurate, a tolerance of 2e-6 eV for the electrons, and steps at most two thirds as long. The cell has Γ alone, Gaussian smearing of 0.08 eV, whose free energy it follows, and the PAW files Cl, H, O and Si.", "search": "The kicked atoms are given one common velocity, and the rest start still, at 0 K. Velocity Verlet moves them on VASP's forces, with no thermostat and a time step that keeps each move under about 0.1 Å. As bonds stretch, the electrons are solved again from spin-polarised starts, and a lower state is taken. A trial near the threshold then goes back to about where that state became the lower. The energy that it still gains is added to the outward motion of the kicked atoms and their ligands. A trial ends once the leading atom has turned back, or has come clear, with whatever it carries, by 2.5 Å more than the covalent radii's sum and at least 4 Å, or by 0.8 Å less once it's over the whole slab and pulled by under 0.2 eV/Å. One that does neither in 1.6 ps or 1,050 steps, or that nears the slab's next image, counts as not leaving. One that is clear counts as leaving if it has energy to spare. That is its kinetic energy along the normal, less the binding that remains and the numerical drift of the total energy, of which a hot molecule, or one with atoms that weren't kicked, is charged only its rise's share. The binding comes from the slab and the fragment calculated apart, each neutral and as it stands. Kicks are tried until one that takes it off and one that doesn't lie within 6%. That assumes that a stronger kick never does less, which can fail where the atom runs into others or can take them with it. Where that seemed likely, a weaker kick was tried too.", "limits": "This is one site and one direction, and counts only the first flight. What leaves is taken to be neutral, and the electrons stay in their lowest state that was found. Their total spin is free to change, which a real flight may be too quick for, and would then cost more. There are no vibrations, which would spread the threshold, and no spin–orbit coupling, which would lower it for a heavy open-shell atom. It isn't the ion energy at which sputtering begins, since an ion passes on only part of its energy, and that has to be turned outwards.", "check_against_measurements": "Three thresholds in r²SCAN were checked against electron-beam damage. A threshold's largest part is the energy to free an atom, which was checked by 24 elements' cohesive energies, without zero-point or spin–orbit terms. In r²SCAN those are a mean of 0.36 eV (6%) off, and the differences between elements 0.51 eV (25%), of which 94% have the right sign. The three thresholds meet the marks that were set beforehand, and those differences miss theirs, of 20%. Neither check has a surface of this sort, so it's unchecked.", "slab": "Cl₂H₁₄O₆₀Si₂₉, over 145 Å². The slab was cut from a glass that the learned potential PET-MAD-S 1.6 quenched from the melt, and that r²SCAN+rVV10 relaxed to zero stress. Its lower part is held, and the cut bonds there are capped with H or OH. That potential chose which silanols to condense, and annealed the top, and r²SCAN+rVV10 then chose among several forms. This is one patch of 1.5 nm² of one glass, whose sites differ from each other and from other patches'. It has strained small rings, and hollows about 5 Å deep. All that, and any count in its name, describes the surface as it was first made. A further search with nothing added, on learned potentials and then in DFT, found a rearranged form, which is the start here. Its energy against the first, in eV a cell, is -1.62 in r²SCAN+rVV10, -2.00 in RPBE and -1.62 in rev-vdW-DF2. Back bonds broken: 3 Si–O. New ones: 2 Si–O. A real surface needn't have this form. The modified layer is the lowest, in r²SCAN+rVV10 in our DFT code, of those that learned potentials proposed after 3,295 trial structures. A plasma leaves a layer that is less ordered, and often thicker. Its lattice is r²SCAN+rVV10's, from our DFT code. Its free atoms were relaxed in r²SCAN in VASP, to a largest force of 0.03 eV/Å.", "threshold_in_r²SCAN": {"eV": 1.1, "between_eV": [1.069, 1.131], "found": "where the spare energy vanishes, by interpolation", "the_O_leaves_just_above_it_as": "H₂O", "ratio_to_the_frozen_removal_energy": 1.11}, "the_kicked_atoms": {"about": "In r²SCAN, before the kick. Bonds are judged by distance, up to 1.25 times the covalent radii's sum, but none is counted between a compound's cations, and only one for an H on a non-metal. Bader's charges scatter by about 0.1 e between like atoms.", "kicked_mass_Da": 18.0, "depth_of_the_O_under_the_highest_atom_Å": 2.3, "bonds_to_the_rest_Å": "none", "bonds_within_the_group_Å": {"O–H": [0.97, 0.98]}, "nearest_contact": "O–H, at 1.60 Å. With no bond by that rule, it may still be held by its charge or by hydrogen bonds.", "Bader_charges_e": {"the_kicked_O": -1.35, "the_whole_group": 0.02}, "the_slab's_gap_on_these_k_points_eV": 6.42}, "frozen_removal_energy": {"about": "The energy to take the kicked atoms far away with every atom frozen, theirs and the slab's, as single points on the r²SCAN structure. The slab and the free atoms are each neutral, and each the lowest that a few starting spins led to. The other methods start from r²SCAN's electronic states, and only rVV10 has long-range dispersion. Nothing relaxes, so it's more than a desorption energy.", "eV": {"r²SCAN": 0.99, "r²SCAN+rVV10": 1.13, "PBEsol": 1.01, "RPBE": 0.49, "HSE06": 0.83}, "the_methods": "agree that it costs energy", "spread_eV": 0.64, "spread_%_of_r²SCAN's": 65.2, "moments_in_r²SCAN_μB": {"free H₂O": 0, "the slab that is left": 0.0}}, "trials_in_r²SCAN": [{"kick_eV": 1.069, "outcome": "H₂O comes clear, but would fall back", "after_fs": 243, "steps_calculated": 244, "highest_rise_of_the_group's_centre_Å": 4.6, "kinetic_energy_along_the_normal_eV": 0.05, "binding_that_remains_eV": 0.09, "spare_eV": -0.04, "drift_of_the_total_energy_%_of_the_kick": -0.1}, {"kick_eV": 1.131, "outcome": "H₂O leaves", "after_fs": 202, "steps_calculated": 204, "highest_rise_of_the_group's_centre_Å": 4.5, "kinetic_energy_along_the_normal_eV": 0.14, "binding_that_remains_eV": 0.1, "spare_eV": 0.05, "drift_of_the_total_energy_%_of_the_kick": -0.1}], "the_slowest_flight_that_left": {"about": "In r²SCAN, after the kick of 1.131 eV. The rise, the kinetic energy and the pull are along the normal, for the centre of mass of the kicked atoms with any ligands that hung on them, less any that have broken away. Their moment is that within the PAW spheres, which hold only part of it.", "columns": ["fs", "rise_Å", "kinetic_energy_eV", "the_cell's_potential_energy_eV", "pull_back_eV_per_Å", "moment_μB"], "rows": [[15.0, 0.51, 1.0, 0.09, 0.29, 0.0], [31.0, 1.02, 0.92, 0.18, 0.11, 0.0], [47.0, 1.51, 0.82, 0.24, 0.29, 0.0], [64.68, 2.01, 0.67, 0.31, 0.31, 0.0], [84.87, 2.51, 0.51, 0.44, 0.31, 0.0], [107.48, 3.0, 0.38, 0.61, 0.23, 0.0], [134.48, 3.5, 0.28, 0.73, 0.18, 0.0], [166.48, 4.01, 0.2, 0.79, 0.13, 0.0]], "hardest_pull_eV_per_Å": 0.35, "at_a_rise_of_Å": 0.34, "as_H₂O_comes_clear": {"angle_from_the_normal_deg": 45, "kinetic_energy_of_its_sideways_motion_eV": 0.14, "kinetic_energy_of_its_rotation_and_vibration_eV": 0.01, "kinetic_energy_of_the_slab_eV": 0.04, "largest_move_of_an_atom_of_the_slab_Å": 1.18}}, "tests_of_the_method": {"The frozen removal energy in r²SCAN on a shifted 2×2 mesh": {"eV": 0.99, "difference_eV": 0.0, "difference_%": -0.1}}, "structure": {"about": "In Å, with atoms counted from 0.", "cell": [[12.048, 0.0, 0.0], [-0.184, 12.041, 0.0], [0.0, 0.0, 25.2]], "symbols": ["O", "Si", "Si", "Si", "O", "Si", "O", "O", "O", "O", "O", "O", "O", "O", "O", "O", "Si", "Si", "Si", "Si", "Si", "O", "O", "O", "O", "O", "H", "H", "O", "O", "H", "H", "H", "H", "Si", "Si", "O", "O", "O", "O", "O", "Si", "O", "O", "O", "O", "Si", "Si", "O", "Si", "Si", "O", "O", "O", "Si", "O", "O", "Si", "O", "O", "Si", "O", "Si", "Si", "Si", "O", "Si", "O", "O", "O", "O", "O", "O", "O", "O", "O", "O", "Si", "O", "O", "Si", "Si", "O", "O", "Si", "O", "Si", "Si", "O", "O", "O", "O", "O", "O", "O", "H", "H", "H", "H", "H", "Cl", "H", "H", "Cl", "H"], "positions": [[8.161, 3.645, 3.092], [6.606, 3.958, 3.436], [6.571, 8.685, 3.449], [0.771, 0.764, 3.654], [7.192, 10.182, 3.744], [9.444, 3.98, 4.027], [5.076, 8.57, 4.086], [7.549, 7.546, 4.092], [5.941, 2.668, 4.148], [2.237, 0.405, 4.21], [6.488, 5.182, 4.481], [9.145, 0.083, 4.704], [11.695, 0.874, 4.784], [9.067, 5.368, 4.81], [3.884, 10.753, 4.875], [9.703, 2.679, 4.951], [7.654, 6.183, 4.968], [7.948, 10.878, 5.0], [10.2, 1.178, 5.301], [4.285, 9.267, 5.312], [3.326, 0.06, 5.346], [8.806, 9.659, 5.647], [2.968, 8.441, 5.835], [6.863, 11.426, 6.101], [5.329, 9.28, 6.562], [2.308, 11.819, 6.685], [5.891, 4.253, 2.189], [6.495, 8.504, 2.0], [0.771, 2.226, 2.933], [0.269, 11.59, 2.618], [10.634, 4.226, 3.212], [2.94, 4.14, 3.884], [1.397, 2.37, 2.221], [11.44, 11.547, 2.236], [2.854, 4.254, 5.334], [5.277, 2.542, 5.613], [4.442, 1.172, 5.631], [2.706, 5.832, 5.599], [4.252, 3.735, 5.97], [1.637, 3.435, 6.053], [7.497, 6.43, 6.548], [2.978, 7.023, 6.629], [6.487, 2.611, 6.656], [10.226, 1.101, 6.924], [4.459, 6.912, 7.3], [11.47, 3.335, 7.537], [1.038, 3.217, 7.552], [6.975, 11.554, 7.722], [8.839, 3.209, 7.804], [10.23, 2.38, 7.937], [7.378, 2.525, 7.981], [1.85, 6.963, 7.776], [7.693, 0.951, 8.227], [8.117, 10.449, 8.11], [2.08, 0.263, 8.164], [1.438, 1.755, 8.114], [0.835, 11.216, 8.721], [11.488, 10.438, 8.942], [5.578, 11.356, 8.511], [3.207, 12.378, 9.096], [1.43, 5.946, 8.965], [11.952, 6.329, 9.367], [4.622, 11.921, 9.722], [10.431, 0.716, 10.59], [2.119, 7.207, 11.539], [5.507, 1.116, 10.479], [11.5, 7.555, 10.353], [2.361, 6.21, 10.271], [3.034, 8.522, 11.358], [11.655, 8.984, 9.616], [1.583, 4.407, 8.509], [9.027, 0.521, 11.355], [4.371, 10.744, 10.795], [7.794, 9.971, 10.941], [10.567, 11.332, 9.92], [7.369, 2.582, 11.638], [10.391, 1.895, 9.473], [9.234, 9.615, 7.228], [10.7, 10.22, 7.527], [9.193, 8.085, 7.725], [5.199, 8.258, 7.855], [7.942, 7.078, 7.948], [6.656, 7.929, 8.449], [4.295, 8.824, 9.062], [4.365, 9.128, 10.667], [10.0, 7.213, 10.828], [8.794, 6.118, 10.668], [6.057, 2.624, 10.655], [7.535, 6.401, 11.615], [5.688, 8.512, 11.365], [4.844, 3.52, 11.213], [8.371, 6.042, 9.09], [6.569, 3.174, 9.207], [9.273, 4.62, 11.135], [0.535, 7.58, 11.579], [4.986, 4.404, 11.567], [6.875, 7.111, 11.495], [6.485, 9.121, 11.298], [7.975, 3.355, 11.588], [10.02, 4.208, 10.684], [11.916, 1.226, 11.875], [8.094, 10.827, 11.3], [7.985, 10.022, 9.99], [2.641, 6.26, 13.239], [8.416, 1.277, 11.545]], "held_atoms": [0, 1, 2, 3, 4, 5, 6, 7, 8, 9, 10, 11, 12, 13, 14, 15, 16, 17, 18, 19, 20, 21, 22, 23, 24, 25, 26, 27, 28, 29, 30, 31, 32, 33], "kicked_atoms": [73, 101, 102], "direction_of_the_kick": [0, 0, 1], "moves_of_over_0.2_Å_by_the_end_of_the_trial_at_1.131_eV": {"O 73": [-1.05, -0.34, 4.4], "H 95": [-0.11, 0.08, -0.23], "H 96": [0.08, 0.14, -0.13], "H 97": [-0.55, -0.22, 1.03], "H 101": [-0.46, -1.45, 4.33], "H 102": [-1.73, -0.23, 6.17]}}, "run_times": ["r²SCAN relaxation in VASP (105 atoms): 695 s on 32 vCPUs (AMD EPYC).", "single point in VASP (r²SCAN), 6 runs (102 to 105 atoms): 44 to 190 s each on 32 vCPUs (AMD EPYC, Intel Xeon).", "single points of a free atom or molecule in VASP, in several spin states (r²SCAN), 3 runs (3 atoms): 43 to 85 s each on 16 vCPUs (AMD EPYC, Intel Xeon).", "a leg of a r²SCAN trajectory in VASP, 11 runs (105 atoms): 2,595 to 4,675 s each on 32 vCPUs (AMD EPYC).", "single points in VASP (r²SCAN, r²SCAN+rVV10, PBEsol, RPBE), 2 runs (102 to 105 atoms): 90 to 148 s each on 32 vCPUs (AMD EPYC).", "single points of a free atom or molecule in VASP, in several spin states (r²SCAN, r²SCAN+rVV10, PBEsol, RPBE) (3 atoms): 58 s on 16 vCPUs (AMD EPYC).", "r²SCAN single point in VASP, with Bader's charges by critic2 (105 atoms): 88 s on 32 vCPUs (Intel Xeon).", "single points in VASP (r²SCAN, HSE06), 2 runs (102 to 105 atoms): 323 to 464 s each on 32 vCPUs (AMD EPYC, Intel Xeon).", "single points of a free atom or molecule in VASP, in several spin states (r²SCAN, HSE06) (3 atoms): 44 s on 16 vCPUs (Intel Xeon)."]}